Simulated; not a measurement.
{"formula": "CsPd(SO4)2", "space_group": "P-1", "property": "Bader charges", "method": {"name": "r²SCAN, with Bader's analysis of the density", "program": "our DFT code", "known_error": "In our tests on over 100 crystals, our DFT code's and VASP's mean charges of an element differed by 0.01 e in the median, and by about 0.3 e at most, in perchlorates, where our DFT code's match a calculation with all the electrons."}, "notes": ["Sites are numbered by element in the order of the structure's list, and are given only where an element's atoms differ by 0.05 e or more.", "A Bader charge is not an oxidation state: in a salt it's usually smaller, and in an alloy it also counts how the atoms share the space.", "Our own script averages the atoms' charges, and gives any maximum of the density on a bond between two like atoms of a non-metal or metalloid to those atoms.", "The remaining notes are on the crystal's structure and ground state.", "r²SCAN can choose the wrong magnetic order, or give one to a crystal that really has none."], "caution": "The crystal's structure or ground state is in some doubt; see the notes after the results.", "structure": {"cell": {"a": 4.225, "b": 5.166, "c": 9.198, "alpha": 77.67, "beta": 89.74, "gamma": 75.53}, "sites": [["Cs", "1a", 0, 0, 0], ["Pd", "1g", 0, 0.5, 0.5], ["S", "2i", 0.4599, 0.6268, 0.7246], ["O", "2i", 0.2165, 0.7293, 0.5903], ["O", "2i", 0.2418, 0.5746, 0.3193], ["O", "2i", 0.3302, 0.4687, 0.8487], ["O", "2i", 0.4515, 0.1355, 0.2474]], "relaxed_in": "r²SCAN", "starting_structure": "a calculated one from the Alexandria database"}, "values": {"mean_charges_e": {"Cs": 0.93, "Pd": 1.26, "S": 4.03, "O": -1.28}, "charges_of_unlike_sites_e": {"O1": -1.2, "O2": -1.19, "O3": -1.37, "O4": -1.36}, "mean_basin_volumes_Å3": {"Cs": 34.6, "Pd": 18.4, "S": 3.7, "O": 16.2}}, "ground_state": {"method": "r²SCAN", "program": "our DFT code", "energy_above_hull_meV_per_atom": 33, "magnetic_order": "ferromagnetic", "kind_of_order_is_decided_in_this_method": false}, "notes_on_the_results": {"notes": ["The remaining notes are on the crystal's structure and ground state.", "The crystal lies 33 meV per atom above another structure of this formula, one from Alexandria in space group C2/m.", "The magnetic order is undecided, since the lowest states are too close to rank with confidence.", "Without a U, the gap in r²SCAN of a compound with moments on an open d shell can be several times too narrow."]}, "run_times": {"this_property": ["Our DFT code, r²SCAN single point with Bader charges (12 atoms, 216 k-points, spin-polarised): 52 s on 16 vCPUs (Intel Xeon)."]}}